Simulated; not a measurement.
{"formula": "As2S5", "space_group": "Fdd2", "property": "lattice thermal conductivity", "of": {"temperature_K": 300}, "method": {"name": "the phonons' Boltzmann equation by relaxation times, with three-phonon and isotope scattering, and wave-like tunnelling between branches, on forces from r²SCAN+rVV10", "program": "The DFT code and phono3py 4.13, with our own scripts for the force constants", "known_error": "In our tests near 300 K, some in PBEsol, crystals that were too anharmonic for this method or had imaginary modes came out at 0.3 to 4 times the measured value."}, "notes": ["An element's sites are numbered in the order in which the structure lists them.", "Wavevectors q are in the reciprocal axes of the conventional cell.", "The remaining notes are on the crystal's structure and ground state.", "The gap in r²SCAN+rVV10 is typically 20 to 30% too narrow, by our tests."], "caution": "Some of these results are doubtful; see the notes after them.", "values": {"conductivity_W_per_m_K": null}, "structure": {"cell": {"a": 10.82, "b": 22.8, "c": 6.249}, "sites": [["As", "16b", 0.0808, 0.0623, 0], ["S", "8a", 0, 0, 0.2463], ["S", "16b", 0.0248, 0.1501, 0.1467], ["S", "16b", 0.0815, 0.4423, 0.2496]], "relaxed_in": "r²SCAN+rVV10", "starting_structure": "a calculated one from the Open Quantum Materials Database"}, "ground_state": {"method": "r²SCAN+rVV10", "program": "dft", "energy_above_hull_meV_per_atom": 65, "magnetic_order": "none"}, "notes_on_the_results": {"notes": ["The conductivity isn't settled, since the fitted force constants give imaginary phonons, among them one of 9i cm⁻¹ at q = (2/3, 0, 0) (in the Brillouin zone of Fdd2), with 55% of its kinetic energy on S (23% on S3 and 21% on S2) and 45% on As, which may be the fit's error or a real instability.", "With the imaginary modes simply left out, phono3py gives 0.48 W/(m K) at 300 K, as a mean over directions, with principal values from 0.27 to 0.67. That is by relaxation times and tunnelling, and without four-phonon scattering. It may be far off, and counts as no value. In our test in DFT, five real crystals with modes of up to 110i cm⁻¹ came out at 0.3 to 1.9 times their measured conductivities.", "Its harmonic spectrum, by frozen waves, leaves it unsettled whether any mode is imaginary. The lowest came out at 11i cm⁻¹ at q = (2/3, 0, 0)."]}, "run_times": {"this_property": ["Drawing of randomly displaced supercells: 1 s on 4 vCPUs (Intel Xeon).", "r²SCAN+rVV10 single point, 104 runs: from 7 s (42 atoms, 6 k-points) to 65 s (70 atoms, 12 k-points) on 16 vCPUs, summing to 28 min.", "r²SCAN DFPT permittivity and Born charges with their ground state (14 atoms, 48 k-points, further k-points of its own for the field's response): 19 s on 16 vCPUs (AMD EPYC).", "phono3py, harmonic phonons, after a fit of force constants to given forces (14 atoms, 540 q-points): 89 s on 16 vCPUs (AMD EPYC).", "phono3py, phonon Boltzmann transport by relaxation times with three-phonon scattering, after a fit of force constants to given forces (14 atoms, 540 q-points): 2.4 min on 16 vCPUs (Intel Xeon).", "Together these used 8.7 vCPU-hours."]}}